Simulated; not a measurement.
{"formula": "Zr2CrIn", "space_group": "P4/mmm", "property": "electric field gradients and quadrupole couplings", "method": {"name": "r²SCAN", "program": "dft", "known_error": "In our tests on 74 crystals, none a known magnet or with a U, 83 quadrupole couplings lay typically 10% from the measured ones, but small ones can be far off, and in four salts with nearly degenerate d orbitals Fe's Mössbauer splittings were mostly 1.6 to 3 times too large."}, "notes": ["The gradients are for atoms at rest. Vzz is the tensor's principal value of largest size. A coupling is the size of eQVzz/h, for the isotope's tabulated quadrupole moment Q (Stone, IAEA, INDC(NDS)-0833, 2021).", "Spin–orbit coupling is left out, which can move the gradients at and beside In. In our tests it moved some heavy elements' by next to nothing, and Bi's in Bi₂Se₃ by over half.", "The gradients are those of the magnetic state, whose order, uneven filling of the orbitals or slight distortion can give a site a gradient or an asymmetry that the structure's symmetry forbids. Where it makes a site's atoms differ, the largest is given. An NQR line leaves out the hyperfine field of that order, which would split it.", "The remaining notes are on the crystal's structure and ground state.", "r²SCAN puts the magnetic metals Cr, Fe and Co too low in energy beside many of their compounds, so one that has been made can seem unstable, most of all where that element is among its competing phases.", "r²SCAN can give a metal moments that are too large, or that the real one lacks, and can choose the wrong order."], "caution": "Some of these results are doubtful; see the notes after them.", "structure": {"cell": {"a": 3.356, "c": 7.049}, "sites": [["Zr", "2g", 0, 0, 0.2197], ["Cr", "1c", 0.5, 0.5, 0], ["In", "1d", 0.5, 0.5, 0.5]], "relaxed_in": "r²SCAN", "starting_structure": "a calculated one from the Alexandria database"}, "values": {"sites": {"Zr": {"Vzz_1e21_V_per_m2": 1.15, "asymmetry": 0.0, "isotope": "91Zr", "quadrupole_coupling_size_MHz": 4.89, "highest_NQR_line_MHz": 1.47}, "Cr": {"Vzz_1e21_V_per_m2": 3.83, "asymmetry": 0.0, "isotope": "53Cr", "quadrupole_coupling_size_MHz": 13.9, "highest_NQR_line_MHz": 6.94}, "In": {"Vzz_1e21_V_per_m2": -1.38, "asymmetry": 0.0, "Vzz_axis": "along c", "isotope": "115In", "quadrupole_coupling_size_MHz": 25.8, "highest_NQR_line_MHz": 4.3}}}, "ground_state": {"method": "r²SCAN", "program": "dft", "energy_above_hull_meV_per_atom": 185, "magnetic_order": "ferromagnetic"}, "notes_on_the_results": {"notes": ["By Löwdin's projections, In's p orbital along the axis of Vzz holds 0.89 electrons, and the two across it 0.82 each on average. These counts move charge from anions to cations, so they compare only between sites with like neighbours, and to about 0.03 electron. In our tests an imbalance of under 0.2 electron followed the gradient poorly.", "At Zr and Cr, a coarser mesh of k-points may change the gradient by up to a quarter, or by 0.04 × 10²¹ V/m² where it is small."]}, "run_times": {"this_property": ["r²SCAN single point with electric field gradients, 2 runs (4 atoms, spin-polarised): 59 s (4,624 k-points) and 2.5 min (12,672 k-points) on 16 vCPUs (Intel Xeon).", "r²SCAN single point (4 atoms, 2,700 k-points, spin-polarised): 1.9 min on 4 vCPUs (Intel Xeon).", "Together these used 62 vCPU-minutes."]}}